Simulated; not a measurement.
{"property": "binding energies and charge levels of a defect pair", "host": "litharge-type SnO", "formula": "SnO", "space_group": "P4/nmm", "defect": "Na on a site of Sn next to a vacancy of O", "symbol": "Na_Sn–v_O", "method": "The defects' values and the gaps are calculated by DFT, and not measured. The main ones are the hybrid HSE06's, with r²SCAN's beside them where those were obtained. The program is the DFT code, a plane-wave PAW code, at 420 eV, with one mean-value k-point in each supercell. In every functional the cell is held at r²SCAN's lattice, and the host's sites and the distances between them are r²SCAN's. At each charge r²SCAN relaxed many starts in the small cell (sites, bonds made or broken, spins and random moves), and the best of those in the main cell. HSE06 then relaxed the best few at the charges that might be stable, with further starts where a carrier might settle on one atom. Charged cells have Kumagai and Oba's correction (Phys. Rev. B 89, 195205), by our own code, with the static permittivity. Band edges are the perfect crystal's in the same functional, a hybrid's from a coarse mesh plus r²SCAN's change to a fine one, and they aren't shifted to the measured gap. As a check of the size, r²SCAN's lowest structures were relaxed again in the large cell. There is no spin–orbit coupling, dispersion term or vibrational energy. Each run's spin is collinear and fixed. Open shells with no net spin were tried only on dangling bonds in a covalent crystal, or where some moments had turned over by themselves. Holes on separate anions were mostly tried only with parallel spins, so their net spin is undecided.", "known_error": "Against 60 measured levels of pairs, most of them in Si and none a deep one in an oxide, this method's HSE06 missed by 0.09 eV on average and by at most 0.42, so close levels or spins may be in the wrong order, and 14 of the 60 came out metastable or at or beyond a band's edge. Against 18 measured binding energies HSE06 missed by 0.21 eV on average and by at most 0.74, nearly always binding too strongly. Other functionals' values weren't checked against measurements. Levels in wide-gap oxides and nitrides are probably less sure, since they move with the share of exact exchange. The large cell moved about 95% of r²SCAN's levels and bindings by 0.09 eV or less, though it tends to move a layered host's further. Searching 61 defects again, with three times the random moves, found a lower state in HSE06 for 5 of them, by 0.2 to 0.5 eV, and at 7 of 183 stable charges.", "definitions": "The two parts are nearest neighbours of their kinds of site, and an interstitial lies beside its partner or on an atom beside it. A binding energy is the separate parts' energy less the pair's, so it's positive where they attract. At a fixed charge the parts share it in the cheapest way that their counted states allow, which may leave a hole (h⁺) or an electron (e⁻) to the crystal. At a given Fermi level each has its own stable charge, and electrons come and go at that level. A neutral defect is the lowest of its neutral state and its charged ones with their carriers given to the crystal, at the band's edge or self-trapped. Each charge has the lowest sites, shape and spin that were found for it, so a level may join states on unlike sites. Levels are thermodynamic. Stable charges, structures and unlabelled values are HSE06's. A level at or just beyond an edge is of a localised state, and may lie inside the real gap, above all where HSE06's is too narrow. Another functional's values are for the same charges, from its own valence band, and may lie outside its own gap. They're left out where no such state was obtained in it, or its lowest isn't counted. A state isn't counted if a carrier has over 30% of its weight spread on the far half of the atoms, so shallow, hydrogen-like levels are missing, and such a donor or acceptor shows as charged across the gap. Nor is one in which the host breaks down at an extreme charge, by joining its anions with more holes than the parts bring or by further atoms leaving their sites, though most that have a milder charge's shape do count, as do most pairs with v_O at +2. Such states weren't searched in full. A state's energy is its cell's less the perfect cell's, with its electrons exchanged at the valence band's top and no reservoir for its atoms. Its nearest atoms are in Å from its middle. An atom's moment is the spin in its share of the cell, which can be a neighbour's dangling bond's. A small v is a vacancy.", "notes_with_values_in_HSE06_unless_they_name_another_method": [], "band_gap_eV": {"HSE06": 0.61, "r2SCAN": 0.37}, "binding_energies": {"at_fixed_charge": [{"reaction": "Na_Sn(-1) + v_O(+2) → Na_Sn–v_O(+1)", "binding_eV": {"HSE06": 0.6, "r2SCAN": 0.63, "r2SCAN_in_the_large_cell": 0.54}}], "by_fermi_level_in_HSE06": [{"fermi_level": "the valence band's top", "reaction": "Na_Sn(-1) + v_O(+2) → Na_Sn–v_O(+1)", "binding_eV": {"HSE06": 0.6}}, {"fermi_level": "mid-gap", "reaction": "Na_Sn(-1) + v_O(0) → Na_Sn–v_O(+1) + 2 e⁻", "binding_eV": {"HSE06": 0.54}}, {"fermi_level": "the conduction band's bottom", "reaction": "Na_Sn(-1) + v_O(0) → Na_Sn–v_O(+1) + 2 e⁻", "binding_eV": {"HSE06": -0.08}}], "between_neutral_defects_in_HSE06": {"binding_eV": {"HSE06": 0.54}, "with_their_carriers_in_the_crystal": ["Na_Sn–v_O(+1)", "Na_Sn(-1)"]}, "further_apart_in_r2SCAN": {"charge": 1, "about": "Some pairings beyond nearest neighbours, on the nearest pair's kinds of site, each relaxed once at its spin, with no search. A negative energy means that it's bound more strongly.", "pairings": [{"sites_apart_Å": 4.24, "energy_above_the_nearest_pair_eV": {"r2SCAN": 0.25}}, {"sites_apart_Å": 4.41, "energy_above_the_nearest_pair_eV": {"r2SCAN": -0.03}}, {"sites_apart_Å": 4.41, "energy_above_the_nearest_pair_eV": {"r2SCAN": -0.01}}, {"sites_apart_Å": 4.41, "energy_above_the_nearest_pair_eV": {"r2SCAN": 0.04}}]}}, "stable_charges_in_HSE06": [1], "charge_transition_levels": [], "levels_at_or_just_beyond_an_edge_in_HSE06": [{"transition": "(+1/-1)", "above_valence_band_eV": {"HSE06": 0.61, "r2SCAN": 0.38, "r2SCAN_in_the_large_cell": 0.36}, "below_conduction_band_in_HSE06_eV": 0.0}], "parts_alone": {"Na_Sn": {"stable_charges_in_HSE06": [-1], "charge_transition_levels": []}, "v_O": {"stable_charges_in_HSE06": [2, 0], "charge_transition_levels": [{"transition": "(+2/0)", "above_valence_band_eV": {"HSE06": 0.28, "r2SCAN": 0.05, "r2SCAN_in_the_large_cell": 0.06}, "below_conduction_band_in_HSE06_eV": 0.34}], "levels_of_metastable_charges_between": [{"transition": "(+2/+1)", "above_valence_band_eV": {"HSE06": 0.35, "r2SCAN": 0.09, "r2SCAN_in_the_large_cell": 0.12}, "below_conduction_band_in_HSE06_eV": 0.26}, {"transition": "(+1/0)", "above_valence_band_eV": {"HSE06": 0.2, "r2SCAN": 0.0, "r2SCAN_in_the_large_cell": 0.01}, "below_conduction_band_in_HSE06_eV": 0.41}]}}, "states": [{"method": "HSE06", "charge": 1, "stable_for_fermi_levels_eV": [0.0, 0.61], "net_spin_μB": 0, "structure": "One Na lies on a 4-fold site of Sn, with 3 O at 2.28 to 2.32 Å. A 4-fold site of O is empty, 2.37 Å from the Na.", "energy_eV": {"HSE06": 5108.396}, "of_which_Kumagai_Oba_correction_eV": -0.076, "nearest_atoms": ["Na -0.01 1.03 -0.59", "O -0.07 2.95 0.65", "O 1.67 -2.63 0.56", "O -1.95 0.74 0.65", "O 1.97 0.82 0.60", "O -1.65 -2.73 0.56", "Sn 2.08 -0.93 1.81", "Sn -2.06 -1.00 1.83", "Sn 0.03 -3.08 -0.70"], "next_state_found": {"method": "HSE06", "higher_by_eV": {"HSE06": 0.05}, "net_spin_μB": 0, "structure": "One Na lies on a 4-fold site of Sn, with 3 O at 2.27 to 2.33 Å. A 4-fold site of O is empty, 2.33 Å from the Na."}}, {"method": "HSE06", "charge": 0, "stable_for_fermi_levels_eV": null, "net_spin_μB": 1, "structure": "One Na lies on a 4-fold site of Sn, with 3 O at 2.29 to 2.30 Å. A 4-fold site of O is empty, 2.31 Å from the Na. Its largest moments, in μB, are 0.20 on Sn, 0.17 on Sn and 0.15 on Sn.", "energy_eV": {"HSE06": 5109.073}, "of_which_Kumagai_Oba_correction_eV": 0}, {"method": "HSE06", "charge": -1, "stable_for_fermi_levels_eV": null, "net_spin_μB": 0, "structure": "One Na lies on a 4-fold site of Sn, with 3 O at 2.29 to 2.31 Å. A 4-fold site of O is empty, 2.21 Å from the Na.", "energy_eV": {"HSE06": 5109.624}, "of_which_Kumagai_Oba_correction_eV": 0.235}], "search": {"charges_tried": [-3, -2, -1, 0, 1, 2], "r2SCAN_relaxations_in_the_small_cell": 235, "r2SCAN_relaxations_in_the_main_cell": 22, "HSE06_relaxations": 4}, "host_crystal": {"lattice": "relaxed in r²SCAN", "primitive_cell_Å": ["3.8076 0.0000 0.0000", "0.0000 3.8076 0.0000", "0.0000 0.0000 4.9395"], "atoms_Å": ["Sn 0.9519 0.9519 1.1471", "Sn 2.8557 2.8557 3.7924", "O 2.8557 0.9519 0.0000", "O 0.9519 2.8557 0.0000"], "static_permittivity_in_r2SCAN_xx_yy_zz": [20.8, 20.8, 11.6], "supercells": {"small": {"atoms": 72, "nearest_image_Å": 11.3}, "main": {"atoms": 120, "nearest_image_Å": 13, "matrix": [[-1, -2, 2], [2, 1, 2], [-2, 3, 0]], "k_point": [0.23, -0.23, -0.25]}, "large": {"atoms": 240, "nearest_image_Å": 17}}}, "run_times": ["search of many r²SCAN relaxations, four at a time, in the small cell, 10 runs (71 to 72 atoms): 720 to 1,457 s each on 16 vCPUs (AMD EPYC).", "r²SCAN relaxation, in the main cell, 29 runs: 53 to 246 s each on 8 vCPUs (AMD EPYC).", "HSE06 band edges, in the primitive cell (4 atoms): 7 s on 32 vCPUs (AMD EPYC).", "r²SCAN band edges, in the primitive cell, 2 runs (4 atoms): 6 to 8 s each on 32 vCPUs (AMD EPYC).", "HSE06 relaxation, in the main cell, 5 runs: 6 to 11 s each on one H100.", "r²SCAN relaxation, in the large cell, 3 runs: 5 to 6 s each on one H100."]}